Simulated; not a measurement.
{"formula": "Ba4SrInAl5", "space_group": "P-6m2", "property": "relaxed structure and formation energy", "method": {"name": "r²SCAN", "program": "dft", "known_error": "On alloys and other crystals with few anions or none in our tests, it missed measured formation enthalpies by 0.05 eV per atom and volumes by 1.5% on average. Its competing phases and elements may have used one too. Put on one zero, their energies agreed within 0.13 meV per atom in nine of ten, but about one magnetic run in fifty ended in another state."}, "notes": ["A learned potential took the relaxation's first steps, and DFT finished it. No distortion of lower symmetry was looked for, except any that an order of spins or orbitals brings, so the crystal may be unstable against one.", "The hull is built from a list of measured and predicted phases of these elements, in the same method. Most of those were relaxed by a learned potential and then loosely by DFT, which in a few left the potential's cell as it was.", "The states at the Fermi level are averaged over about 0.1 eV.", "A label such as Ba1 counts that element's sites, in the structure's order.", "Our list of phases has no other structure of this formula, so none was compared."], "values": {"formation_energy_eV_per_atom": -0.356, "energy_above_hull_meV_per_atom": 0, "cohesive_energy_eV_per_atom": 3.11, "band_gap_eV": 0.0, "states_at_fermi_level_per_eV_per_atom": 0.75, "unenhanced_sommerfeld_coefficient_mJ_per_K2_per_mol_of_atoms": 1.77, "density_g_per_cm3": 4.15, "volume_Å3_per_atom": 32.26, "magnetic_order": "none", "dimensions_of_bonding": 3, "is_polar": false, "nearest_neighbours_Å": {"Al–Al": 2.71, "Ba–Al": 3.51, "Sr–In": 3.51}, "neighbours": {"Ba1": "9 Al (3 at 3.51 and 6 at 3.59 Å), 1 In at 3.63 Å and 4 Ba (3 at 3.79 and 1 at 3.81 Å)", "Ba2": "6 Al (3 at 3.70 and 3 at 3.77 Å), 4 Ba (3 at 3.79 and 1 at 4.43 Å), 3 Sr at 4.15 Å and 3 In at 4.15 Å", "Sr": "3 In at 3.51 Å, 2 Al at 3.60 Å and 6 Ba at 4.15 Å", "In": "3 Sr at 3.51 Å and 8 Ba (2 at 3.63 and 6 at 4.15 Å)", "Al1": "3 Al at 2.71 Å, 6 Ba (3 at 3.51 and 3 at 3.77 Å) and 1 Sr at 3.60 Å", "Al2": "6 Al (2 at 2.71, 2 at 2.81 and 2 at 3.27 Å) and 6 Ba (4 at 3.59 and 2 at 3.70 Å) [distorted icosahedron]"}, "lowest_mixture_of_other_formulas": [{"formula": "Ba5InAl5", "space_group": "P-6m2", "share_of_atoms": 0.667, "formation_energy_eV_per_atom": -0.355, "structure_is_from": "OQMD"}, {"formula": "Ba2Sr3InAl5", "space_group": "P-6m2", "share_of_atoms": 0.333, "formation_energy_eV_per_atom": -0.352, "structure_is_from": "OQMD"}], "energy_above_that_mixture_meV_per_atom": -2}, "structure": {"cell": {"a": 6.08, "c": 11.084}, "sites": [["Ba", "2g", 0, 0, 0.3279], ["Ba", "2h", "1/3", "2/3", 0.1999], ["Sr", "1e", "2/3", "1/3", 0], ["In", "1a", 0, 0, 0], ["Al", "2i", "2/3", "1/3", 0.3244], ["Al", "3k", 0.4873, 0.5127, 0.5]], "relaxed_in": "r²SCAN", "before_relaxation": {"source": "a calculated one from the Open Quantum Materials Database", "space_group": "P-6m2", "cell": {"a": 6.095, "c": 11.056}, "sites": [["Ba", "2g", 0, 0, 0.3288], ["Ba", "2h", "1/3", "2/3", 0.2012], ["Sr", "1e", "2/3", "1/3", 0], ["In", "1a", 0, 0, 0], ["Al", "2i", "2/3", "1/3", 0.3209], ["Al", "3k", 0.4875, 0.5125, 0.5]]}}, "notes_on_the_results": {"notes": ["The formation energy is relative to bcc Ba, fcc Sr (ferromagnetic in r²SCAN, unlike the real metal; the moments lower that metal by about 8 meV per Sr atom), tetragonal In and fcc Al.", "The relaxed crystal is itself among the listed phases, one from OQMD.", "No lower state came from starting with parallel or opposed spins."]}, "run_times": {"relaxation_and_ground_state": ["The learned potential PET-MAD, first guess at the structure, which DFT may not use (11 atoms): 13 s on 4 vCPUs (AMD EPYC).", "r²SCAN single point, 5 runs (11 atoms): from 12 s (144 k-points, light settings) to 30 s (144 k-points, spin-polarised, light settings) on 4 vCPUs (AMD EPYC), summing to 1.8 min.", "r²SCAN single point, 3 runs (22 atoms, 72 k-points, spin-polarised, light settings): 17 to 40 s each on 16 vCPUs (AMD EPYC), summing to 83 s.", "r²SCAN relaxation (11 atoms, 144 k-points, 4 steps): 10 s on 16 vCPUs (AMD EPYC).", "r²SCAN single point with band energies (11 atoms, 196 k-points, bands at 84 k-points): 17 s on 16 vCPUs (AMD EPYC).", "Together these used 37 vCPU-minutes."]}}